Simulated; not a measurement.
{"formula": "Ca2BiO2(AsO4)", "space_group": "Cmc2_1", "property": "point defect", "of": {"defect": "Sm on Ca's site"}, "method": {"name": "HSE06 supercell at one k-point, with the atoms held where r²SCAN left them after a search in PBEsol, and corrected for its size, with the 4f electrons of Sm held in the core, as many as Sm³⁺ has", "program": "VASP 6.6.1, with our DFT code for the band gap and the permittivities, and pydefect 0.10.1 for the correction", "known_error": "This sort of defect wasn't checked systematically, but donors' levels deeper than 0.1 eV were 0.3 eV from measured ones on average, and anion vacancies' 0.5 eV; any level at which the 4f shell of Sm gains or loses an electron is missing, and so is any charge that needs one."}, "notes": ["Charges from +1 to −1 were calculated, in a supercell of 80 atoms whose images lie 10.5 Å apart. There, at one mean-value k-point, away from Γ, VASP relaxed eleven defect structures with PBEsol, and then, with r²SCAN, the best at each charge that the defect held. A relaxation stops, often at its first step in the second functional, once it is predicted to gain under 4 meV more in the first or 8 meV in the second, and that gain is counted. One that runs out of steps may have up to 50 meV left. The size correction (after Kumagai and Oba) uses a static permittivity of 9.8 to 14.9 by axis.", "The 4f electrons of Sm are held in the core, so any band edge, level or trapping that they would bring is left out.", "This Sm has its usual valence at a charge of +1, so at −1 the last electrons may be trapped on the host's atoms beside it. Only the nearest neighbours are listed, so longer bonds may be left out.", "In such a compound of Bi, HSE06's gap may be too wide as well as too narrow, and the levels' depths err with it.", "The remaining notes are on the crystal's structure and ground state.", "With spin–orbit coupling a gap in r²SCAN is usually too narrow, so it needn't be nearer the real one than the gap without."], "caution": "Some of these results are doubtful; see the notes after them.", "structure": {"cell": {"a": 8.872, "b": 11.927, "c": 5.553}, "sites": [["Ca", "8b", 0.1973, 0.1061, 0], ["Bi", "4a", 0, 0.4099, 0.0096], ["As", "4a", 0, 0.1821, 0.4561], ["O", "4a", 0, 0.0522, 0.3276], ["O", "4a", 0, 0.1823, 0.7599], ["O", "8b", 0.1523, 0.4977, 0.7498], ["O", "8b", 0.1566, 0.2447, 0.344]], "relaxed_in": "r²SCAN", "starting_structure": "a measured one from the Crystallography Open Database"}, "values": {"host_band_gap_eV": 4.53, "stable_charges": null, "transition_levels": [{"charges": "+1/-1", "above_valence_band_eV": null, "below_conduction_band_eV": null}]}, "ground_state": {"method": "r²SCAN", "program": "our DFT code", "energy_above_hull_meV_per_atom": 0, "magnetic_order": "none"}, "notes_on_the_results": {"notes": ["VASP then ran HSE06 on three of the defect's structures and on the perfect cell, with the atoms held. Those are the states that were stable in r²SCAN or might become so, and the hybrid hasn't tested any other charge. The valence-band top is the perfect cell's highest level, moved by r²SCAN's step from its k-point to the true top, and the gap of 4.5 eV is HSE06's by our DFT code. These values leave out spin–orbit coupling, which narrows the ground state's gap by 0.35 eV.", "As the Fermi level rises through the gap, the defect's charge seems to go from +1 to −1. (+1/−1) isn't settled: at a charge of 0, the study in r²SCAN, with self-interaction taken out, traps its electron, and the hybrid binds it less than that study does, and by under 0.6 eV if at all, on a structure from that study. Whatever that state's energy, the charges +1 and −1 cross 3.49 eV above the valence-band top and 1.04 eV below the conduction-band bottom, so the donor level is at least that deep. The charge of −1 may not be stable at all, since the state at a charge of 0 may lie lower.", "Counting from the valence-band top, the study from r²SCAN's energies, in the same gap, has (+1/0) at 3.23 eV; (0/−1) at 3.42 eV. That study's energy at a charge of 0 isn't plain r²SCAN's, whose self-interaction tends to spread a carrier. The trapped electron's energy is taken from its orbital, as calculated in the same structure without that carrier. Not all of that study's levels are settled.", "At a charge of +1, it has 7 O at 2.27 to 2.55 Å, where Ca had 7 O at 2.29 to 2.75 Å. At a charge of −1, it has 7 O at 2.29 to 2.64 Å, where Ca had 7 O at 2.29 to 2.75 Å, and one O atom has moved 0.8 Å away from the defect's site.", "With self-interaction taken out, the study in r²SCAN traps an electron 1.30 eV from the conduction-band bottom, at a charge of 0. Methods can differ by half an eV or more on such a carrier, even on one structure.", "These further numbers aren't settled. A state at a charge of 0 isn't counted, since a carrier is bound less than in r²SCAN with its self-interaction taken out. If it is counted, then by HSE06's own states, at +1, 0 and −1, the metastable (+1/0) lies 0.38 eV below the conduction-band bottom.", "The remaining notes are on the crystal's structure and ground state.", "Without spin–orbit coupling, a wide gap in r²SCAN of an oxide of Bi is typically within about 10% of the measured edge of absorption."]}, "run_times": {"this_property": ["Our DFT code, r²SCAN single point (20 atoms, 36 k-points): 14 s on 4 vCPUs (AMD EPYC).", "Our DFT code, HSE06 single point with band energies (20 atoms, 36 k-points, bands at 2 k-points): 82 s on 16 vCPUs (AMD EPYC).", "Our DFT code, r²SCAN single point with band energies (20 atoms, 64 k-points, bands at 4 k-points): 23 s on 4 vCPUs (AMD EPYC).", "Our DFT code, r²SCAN DFPT Γ-point phonons, permittivity and Born charges with their ground state (20 atoms, 36 k-points, further k-points of its own for the field's response): 98 s on 4 vCPUs (AMD EPYC 9R45).", "pydefect, finite-size charge corrections, 21 runs: 2 to 4 s each on 4 vCPUs, summing to 55 s.", "Its runs, timed or not, include those on the perfect crystal, and the semilocal search for the defect's structures."]}}